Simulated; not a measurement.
{"material": "amorphous Zn₆₃In₃₇ oxide", "nominal_atomic_percent": {"In": 16.93, "O": 54.23, "Zn": 28.83}, "how_its_cells_were_made": "The learned potential PET-MAD-S 1.6 cooled 6 melts of about 99 atoms (starting temperature 2900 to 3300 K) at 65 to 73 K/ps, with its pressure corrected to DFT's, to 45% of their starting temperature, and then to 300 K in a few ps. VASP, in r²SCAN+rVV10 without spin, then relaxed each glass's atoms and volume at 0 K. Springs kept the hot anions from pairing. So fast a quench leaves more disorder than a real glass has, and the composition may really crystallise or unmix.", "cell": "Number 1 of 6. One cell's values scatter about the glass's.", "atoms_in_the_cell": {"In": 16, "O": 52, "Zn": 28}, "structure": {"method": "A learned potential's quench, last relaxed in r²SCAN+rVV10 by our DFT code.", "cubic_cell_side_angstrom": 10.718, "positions_angstrom": {"In": [[7.59, 9.24, 8.59], [0.69, 2.1, 6.26], [0.93, 9.91, 4.24], [0.85, 4.72, 4.27], [9.31, 4.64, 6.77], [2.7, 5.08, 10.59], [4.53, 2.49, 1.27], [5.24, 0.25, 9.76], [7.45, 5.59, 3.24], [6.79, 3.56, 9.2], [9.23, 1.48, 9.12], [5.62, 4.88, 5.66], [0.22, 7.68, 6.72], [2.28, 7.64, 2.14], [5.07, 7.67, 0.18], [10.45, 7.39, 10.14]], "O": [[5.6, 1.95, 8.48], [0.24, 3.25, 2.57], [6.04, 3.51, 0.4], [7.68, 7.6, 3.79], [4.26, 0.12, 5.54], [4.76, 1.37, 2.99], [2.17, 2.84, 4.66], [7.67, 4.65, 5.2], [0.64, 5.4, 0.2], [2.05, 0.29, 2.53], [8.69, 3.04, 10.3], [7.52, 9.43, 6.49], [8.82, 6.67, 6.89], [6.72, 10.05, 2.3], [8.34, 4.99, 1.49], [5.47, 9.69, 8.19], [0.62, 8.49, 2.86], [0.34, 0.71, 10.04], [6.81, 7.61, 9.64], [2.01, 8.81, 5.76], [2.42, 6.09, 3.72], [3.77, 6.92, 9.48], [4.48, 9.63, 0.5], [6.29, 6.89, 1.65], [3.99, 8.52, 3.25], [9.69, 8.76, 8.63], [4.46, 6.53, 6.09], [4.91, 3.0, 6.1], [8.09, 2.96, 7.63], [2.95, 3.75, 1.63], [10.56, 0.86, 4.68], [3.67, 1.52, 10.38], [9.09, 8.06, 0.95], [9.97, 8.92, 5.36], [2.35, 1.62, 7.44], [2.22, 9.94, 8.51], [9.8, 0.03, 1.88], [1.41, 8.5, 0.29], [1.11, 6.98, 8.5], [10.09, 3.41, 5.3], [9.98, 5.88, 3.42], [5.53, 4.74, 3.56], [3.6, 6.37, 1.22], [6.11, 5.12, 7.93], [3.13, 4.43, 8.62], [8.95, 5.89, 9.59], [7.42, 1.16, 5.28], [0.08, 3.72, 8.09], [7.65, 0.13, 9.96], [10.06, 0.72, 7.36], [0.69, 5.69, 6.15], [8.0, 2.24, 2.89]], "Zn": [[10.26, 4.87, 1.76], [7.83, 6.61, 0.44], [3.88, 2.77, 7.8], [3.9, 5.2, 2.79], [1.88, 2.25, 2.73], [7.75, 3.16, 1.28], [10.08, 4.33, 9.8], [3.27, 7.51, 4.93], [3.92, 1.92, 4.78], [2.98, 10.3, 6.81], [8.24, 7.9, 5.53], [6.04, 8.38, 2.92], [3.95, 10.32, 2.35], [2.47, 8.28, 9.34], [8.26, 9.94, 1.12], [1.49, 5.1, 7.8], [4.36, 6.09, 7.93], [0.3, 10.12, 8.5], [8.32, 2.86, 4.69], [6.7, 0.84, 3.42], [5.77, 10.11, 6.3], [0.71, 10.24, 1.04], [9.58, 7.72, 2.87], [6.54, 2.02, 6.74], [7.54, 6.39, 8.31], [9.03, 10.7, 5.8], [2.1, 1.12, 9.38], [9.92, 1.62, 2.84]]}}, "density": {"method": "The volume that VASP's r²SCAN+rVV10 gave after the learned potential's quench.", "known_error": "It was 4% from the measured density (root mean square) in 45 oxide glasses and dense films.", "g_per_cm3": 6.07}, "thermal_conductivity": {"method": "Calculated by the harmonic theory of Allen and Feldman, in r²SCAN+rVV10 without spin, by our plane-wave PAW DFT code. That relaxed the cell's atoms again at its volume, to 0.003 eV/Å, and found its force constants by perturbation theory, at 500 eV and Γ. They were interpolated to 4×4×4 wavevectors, with the long-ranged forces of the Born charges. A mode's diffusivity sums its couplings to the others by the heat flux, and we gave that sum's delta function a Gaussian's standard deviation of 0.97 meV, which is four spacings of the lower half of the modes. The modes have Bose–Einstein statistics, and the structure is frozen at every temperature. Anharmonicity, the long free paths of sound waves, any electrons' heat and a film's interfaces are left out.", "known_error": "It usually reads low, and it failed its check on films. For about 55 bulk oxide glasses at room temperature, it gave a median 0.8 of the measured value, and 0.65 to 1.1 for eight in ten. About a quarter of those were measured as diffusivities, which we multiplied by our own heat capacities. For 19 oxide and nitride films the median was 0.8 too, but that range was 0.5 to 1.6, and it predicted the changes between one laboratory's films no better than assuming none. In–Zn and In–Ga–Zn oxides read 0.45 to 0.75, and no oxide of Hf or Zr could be checked. Other temperatures are nearly unchecked, and the cold values can be much lower still, as Si₃N₄'s was at 100 K.", "at_300_k_w_per_m_k": 0.703, "along_x_y_and_z_at_300_k_w_per_m_k": [0.733, 0.677, 0.699], "by_temperature_w_per_m_k": {"100 K": 0.428, "150 K": 0.543, "200 K": 0.619, "250 K": 0.669, "300 K": 0.703, "400 K": 0.743, "500 K": 0.764, "600 K": 0.776}}, "dielectric_response": {"method": "Perturbation theory in r²SCAN+rVV10 by our DFT code, on a shifted 2×2×2 mesh, with the ions' part from the harmonic modes at Γ. One soft mode can dominate that part in a cell.", "known_error": "These weren't themselves checked against measurements. In 356 oxide cells both constants were a median 2% above those of a method in VASP, whose static constant erred by about 25% against measured oxides. That one was 1.6 to 1.8 times too high for five of nine films with much La or Zr, and only 0.4 to 0.6 of the four highest measured constants, those of Nb₂O₅, SrTa₂O₆, LaLuO₃ and a bismuth borate.", "electronic_dielectric_constant": 4.62, "static_dielectric_constant": 14.7, "mean_born_charges_e": {"In": 3.15, "O": -2.1, "Zn": 2.09}}, "run_times": ["r²SCAN+rVV10 relaxation, perturbation theory with a field and Allen–Feldman sums in our DFT code (96 atoms): 781 s on 16 vCPUs (AMD EPYC)."]}